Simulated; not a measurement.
{"property": "XPS core-level shifts at a defect", "host": "α-quartz SiO₂", "formula": "SiO2", "space_group": "P3_221", "defect": "an interstitial H next to an interstitial H", "symbol": "H_i–H_i(0)", "charge": 0, "series": ["Core-level shifts of the host's atoms around an interstitial guest next to an interstitial H in α-quartz SiO₂"], "method": "Every value is calculated by DFT, and not measured, in the plane-wave PAW program VASP 6.6.1. The cell has 144 sites, on a lattice from r²SCAN in our DFT code, with one mean-value k-point, a cutoff of 410 eV and the PAW files H, O and Si_GW. The start is the lowest state of this charge in an earlier search of many sites, shapes and spins, in r²SCAN and HSE06. Its relaxation is in the meta-GGA r²SCAN, as a closed shell. That state's bonds, charges and core levels are used to choose at most three atoms, within 5.5 Å of the defect. On that structure, r²SCAN, the screened hybrid HSE06 and the GGA PBEsol give each one's binding energy as the difference of two total energies (ΔSCF), without and with a whole core hole. Its electron leaves the cell, the valence electrons relax, and the atoms and the other core electrons are held. The hole has no spin, and there is no spin–orbit coupling. Such an energy holds a constant of the PAW file, so only its shift is given, from a reference in the same supercell. Our own code aligns each cell with the perfect one by its far atoms' core levels, and takes out the potential of a charged defect's images, as Kumagai and Oba's point charges (Phys. Rev. B 89, 195205) in the crystal's calculated static permittivity. Bader charges are from critic2, with the smooth valence density summed in the whole density's basins, so they can differ from all-electron ones. The warm-ups start from neutral atoms' density, which in a charged cell draws a harmless warning from VASP's mixer (BRMIX).", "definitions": "A positive shift is to a higher binding energy. It's that between two peaks of one sample, with one Fermi level, in the limit of few defects. A defect that moves the Fermi level also moves all the peaks together, which isn't counted. A charged defect's own potential is counted, with no screening by free carriers or by a nearby defect of the other sign. The initial-state part is from the Kohn–Sham core level in the ground state, and the screening part is the rest, which is negative where the electrons screen the hole better than at the reference. The final state is the one that an SCF with a closed shell reached, and there are no satellites, widths or intensities. Few atoms lie beside a dilute defect, so a shift doesn't show that its peak could be seen. A small v is a vacancy.", "lab_check": "This method missed its lab check, whose mark was a mean miss of 25%. On 36 shifts of a host's atom with one or two known bonds changed, r²SCAN's mean miss was 0.63 eV, or 56% of the measured shifts' mean size (59% in HSE06 and 52% in PBEsol). Of the 34 that were measured at 0.3 eV or more, it gave 33 the right sign and 1 almost no shift, but it gave the smaller shift of Si–H in silicon the wrong sign. All are lines of O, C, Si, Ge or As, so no metal's line was checked, and none was measured at a lone defect in a bulk crystal. They are of the same bond at a surface, at an interface or in a film, where its strain, screening and charge differ. Our shift was too large in 13 of the 14 where our defect was charged (mostly O–H), and too small in 15 of the 22 where it was neutral. On 6 shifts between two forms of a guest, mostly in heavily doped or implanted samples, r²SCAN's mean miss was 2.55 eV (89%), with every sign right. Most of that miss is from two shifts in SiO₂ between forms of opposite charge, which it made about 2.5 times too large.", "known_error": "In our tests in r²SCAN, a cell about twice as large moved 35 shifts at 16 charged defects by a mean 0.02 eV (1.5% of their mean size) and at most 0.08, and 12 shifts at 6 neutral ones by a mean 0.04 eV (6%) and at most 0.15, at a deep defect in silicon. A cutoff of 600 eV with harder PAW files for the light elements moved 20 shifts by a mean 0.01 eV (0.7%). Like atoms' core levels in the perfect cells differ by up to 0.04 eV, and mostly by under 0.01, so a shift of under 0.1 eV means little. Searching 61 defects again, with three times the random moves, found a lower state at 7 of their 183 stable charges (4%).", "notes": ["H has no core level.", "In our tests on a few gas molecules, the frozen core of this PAW file for Si made Si 2p shifts about 10% larger than all-electron ΔSCF's in PySCF with bonds to F or Cl, and about 20% with bonds to O."], "lines": [{"line": "O 1s", "atom": "O3", "which": "of the O at and around the defect, the one with the largest initial-state shift, which is on or near a site of its own, 2.2 Å from the nearest part of the defect", "neighbours_in_r²SCAN": "2 Si at 1.60 to 1.62 Å", "Bader_charge_in_r²SCAN_e": -1.62, "against": "the line of O in the perfect crystal", "shift_eV": {"r²SCAN": -0.1, "HSE06": -0.09, "PBEsol": -0.08}, "agreement_between_methods": "The three methods agree that it's within 0.1 eV of zero. They span 0.02 eV.", "parts_in_r²SCAN_eV": {"initial_state": -0.08, "screening": -0.02}, "alignment_and_images_included_in_r²SCAN_eV": 0.02, "reference_sites_in_r²SCAN": [{"neighbours": "2 Si at 1.61 to 1.62 Å", "Bader_charge_e": -1.62}]}, {"line": "Si 2p", "atom": "Si10", "which": "of the Si at and around the defect, the one with the largest initial-state shift, which is on or near a site of its own, 2.5 Å from the nearest part of the defect", "neighbours_in_r²SCAN": "4 O at 1.61 to 1.62 Å", "Bader_charge_in_r²SCAN_e": 3.23, "against": "the line of Si in the perfect crystal", "shift_eV": {"r²SCAN": 0.06, "HSE06": 0.07, "PBEsol": 0.05}, "agreement_between_methods": "The three methods agree that it's within 0.1 eV of zero. They span 0.02 eV.", "parts_in_r²SCAN_eV": {"initial_state": 0.08, "screening": -0.02}, "alignment_and_images_included_in_r²SCAN_eV": 0.02, "reference_sites_in_r²SCAN": [{"neighbours": "4 O at 1.61 to 1.62 Å", "Bader_charge_e": 3.23}]}], "structure_in_r²SCAN": {"shape": "One H lies between the sites, with 1 H at 0.73 Å, 4 O at 2.16 to 2.46 Å and 2 Si at 2.50 to 2.51 Å. One H lies between the sites, with 1 H at 0.73 Å, 6 O at 2.18 to 2.59 Å and 2 Si at 2.59 Å. Those two atoms are 0.73 Å apart.", "largest_force_eV_per_Å": 0.02, "triplet_above_the_closed_shell_at_this_structure_and_k_point_eV": 6.95, "nearest_and_most_shifted_atoms": {"columns": "atom, x, y and z (Å from the defect's middle), Bader charge (e), and initial-state shift (eV; O 1s and Si 2p) from its own site in the perfect crystal, or for one of the defect's own atoms from its reference", "rows": ["H1 0.184 -0.317 -0.001 +0.01 –", "H2 -0.184 0.317 0.002 -0.02 –", "O3 2.336 -0.239 -0.185 -1.62 -0.08", "O4 -0.962 -2.143 0.189 -1.62 -0.07", "O5 -1.362 1.171 1.627 -1.61 -0.01", "O6 -0.334 1.761 -1.629 -1.61 -0.01", "O7 -0.980 -0.779 -2.121 -1.61 +0.00", "O8 1.159 0.458 2.124 -1.61 +0.00", "Si9 2.155 0.918 0.927 +3.23 +0.08", "Si10 -1.875 -1.410 -0.924 +3.23 +0.08", "O11 1.574 2.236 0.202 -1.62 +0.04", "O12 -2.726 -0.247 -0.200 -1.62 +0.04", "Si13 -0.323 0.632 2.746 +3.23 +0.03", "Si14 -0.389 0.589 -2.747 +3.23 +0.03", "Si15 0.634 2.864 -0.957 +3.23 +0.04", "Si16 -2.803 0.882 0.957 +3.23 +0.04", "O17 4.144 -2.038 0.250 -1.62 -0.07", "O18 -0.311 -4.608 -0.248 -1.62 -0.07", "Si19 4.600 -3.432 0.910 +3.23 -0.05", "Si20 0.667 -5.701 -0.908 +3.23 -0.06"]}, "primitive_cell_Å": ["4.9192 0.0000 0.0000", "-2.4596 4.2602 0.0000", "0.0000 0.0000 5.4160"], "supercell_matrix": [[-2, 1, 0], [-2, -3, 0], [2, 1, 2]], "nearest_image_Å": 13}, "run_times": ["r²SCAN relaxation in VASP, with core levels and a triplet's single point (146 atoms): 876 s on 16 vCPUs (AMD EPYC).", "r²SCAN relaxation of the perfect cell in VASP, with core levels and Bader charges (144 atoms): 271 s on 16 vCPUs (Intel Xeon).", "r²SCAN single points without a core hole and with each, in VASP, from a semilocal warm-up, 3 runs (144 to 146 atoms): 248 to 592 s each on 16 vCPUs (AMD EPYC, Intel Xeon).", "HSE06 single point without a core hole, in VASP, from a semilocal warm-up, 2 runs (144 to 146 atoms): 511 to 608 s each on 16 vCPUs (AMD EPYC).", "HSE06 single point with a core hole, in VASP, from a semilocal warm-up, 4 runs (144 to 146 atoms): 776 to 1,044 s each on 16 vCPUs (AMD EPYC).", "PBEsol single points without a core hole and with each, in VASP, from a semilocal warm-up, 3 runs (144 to 146 atoms): 152 to 241 s each on 16 vCPUs (AMD EPYC, Intel Xeon).", "PBEsol single point without a core hole, in VASP, from a semilocal warm-up (144 atoms): 74 s on 16 vCPUs (Intel Xeon).", "r²SCAN single point in VASP, and its Bader charges in critic2, 2 runs (144 to 146 atoms): 139 to 191 s each on 16 vCPUs (AMD EPYC, Intel Xeon)."]}